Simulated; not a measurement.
{"formula": "C3H4AgN3", "space_group": "Pna2_1", "property": "refractive index and optical absorption", "method": {"name": "r²SCAN+rVV10 by independent particles, moved to HSE06's gap, without excitons, local fields, phonons or spin–orbit coupling", "program": "dft", "known_error": "In our tests on 54 crystals with direct gaps over 1.2 eV, it missed the refractive index measured below the gap by 3% on average, while Abbe numbers were about a quarter too high, and absorption near the edge was often only half the measured."}, "notes": ["Local fields, which are strong in a molecule or a molecular ion, would lower the index most along its bonds, and can halve the birefringence.", "The remaining notes are on the crystal's structure and ground state.", "The gap in r²SCAN+rVV10 is typically 20 to 30% too narrow, by our tests."], "caution": "Some of these results are doubtful; see the notes after them.", "values": {"refractive_index_at_long_wavelengths": 1.8, "electronic_permittivity": 3.23, "refractive_index_at_589_nm": 1.83, "refractive_index_at_589_nm_by_polarisation": {"along a": 1.88, "along b": 1.9, "along c": 1.69}, "birefringence_at_long_wavelengths": 0.19, "birefringence_at_589_nm": 0.203, "abbe_number": 39, "onset_of_direct_absorption_at_1_per_μm_eV": 5.35, "onset_above_band_gap_eV": 0.05, "onset_of_direct_absorption_at_10_per_μm_eV": 5.78, "direct_absorption_at_589_nm_per_μm": 0, "efficiency_of_an_ideal_solar_cell_0.5_μm_thick_by_direct_absorption_percent": 0.0}, "structure": {"cell": {"a": 11.099, "b": 11.024, "c": 3.505}, "sites": [["Ag", "4a", 0.1149, 0.0998, 0], ["C", "4a", 0.0702, 0.6379, 0.345], ["C", "4a", 0.1316, 0.7443, 0.5128], ["C", "4a", 0.236, 0.3598, 0.2431], ["N", "4a", 0.0765, 0.8478, 0.5953], ["N", "4a", 0.1627, 0.9233, 0.7435], ["N", "4a", 0.25, 0.7473, 0.6023], ["H", "4a", 0.014, 0.3334, 0.7122], ["H", "4a", 0.0494, 0.5699, 0.5627], ["H", "4a", 0.1284, 0.5954, 0.1331], ["H", "4a", 0.1518, 0.3954, 0.347]], "relaxed_in": "r²SCAN+rVV10", "starting_structure": "a measured one from the Crystallography Open Database"}, "ground_state": {"method": "r²SCAN+rVV10", "program": "dft", "energy_above_hull_meV_per_atom": 216, "magnetic_order": "none"}, "notes_on_the_results": {"notes": ["Every transition is moved up by 1.33 eV, which makes the least direct gap 5.31 eV, as in HSE06. That is also its band gap, to within 0.02 eV.", "The transition across r²SCAN+rVV10's least direct gap, at Γ, is weak: its Kane energy 2|p|²/m is 0.34 eV, as a mean over polarisations (0.97 along a, 0.00 along b and 0.05 along c). That is summed over the 2 transitions within about 0.03 eV of the lowest. The first transition at that point whose mean Kane energy is 1 eV or more lies 1.89 eV higher.", "Some polarisation reaches 1 per μm at 5.32 eV, and at 5.52 eV all of them do, a spread of 0.20 eV. By axis, it is first reached at 5.32 eV along a, 5.37 eV along b and 5.52 eV along c.", "Up to 12 eV, the mean ε₂, smoothed, has peaks of 3.9 at 7.3 eV and 3.2 at 9.0 eV.", "Spin–orbit coupling, which is left out, narrows the least direct gap by 0.11 eV, and may move the onsets by as much.", "The onsets share the error of HSE06's gap. In our tests on crystals other than halides to which it gave 4 to 6 eV, HSE06 missed 14 measured band gaps by 0.4 eV on average, nearly always too narrow, and 28 edges of absorption by as much, either way.", "The remaining notes are on the crystal's structure and ground state.", "Its volume ends 8% smaller and its cell's c ends 8% shorter than in the measured structure from which it began."]}, "run_times": {"this_property": ["HSE06 single point with band energies (44 atoms, 12 k-points, bands at 6 k-points): 55 s on 16 vCPUs (AMD EPYC).", "r²SCAN+rVV10 single point with independent-particle optics, 2 runs (44 atoms, 40 k-points): 24 s (1 k-point for the optics, 67 empty bands) and 4.7 min (105 empty bands) on 16 vCPUs (AMD EPYC).", "Together these used 96 vCPU-minutes."]}}